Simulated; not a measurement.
{"formula": "CdP2O6", "space_group": "P2_12_12_1", "property": "electric field gradients and quadrupole couplings", "method": {"name": "r²SCAN", "program": "dft", "known_error": "In our tests on 74 crystals, 83 quadrupole couplings of various elements lay typically 10% from the measured ones, and within 25% four times in five, though small ones can be far off."}, "notes": ["The gradients are for atoms at rest. Vzz is the tensor's principal value of largest size. A coupling is the size of eQVzz/h, for the isotope's tabulated quadrupole moment Q (Stone, IAEA, INDC(NDS)-0833, 2021). A site's number counts its element's sites in the structure's order.", "The remaining notes are on the crystal's structure and ground state.", "The gap in r²SCAN is typically 20 to 30% too narrow, by our tests."], "structure": {"cell": {"a": 7.387, "b": 7.466, "c": 8.51}, "sites": [["Cd", "4a", 0.0223, 0.1425, 0.2072], ["P", "4a", 0.1186, 0.5591, 0.6612], ["P", "4a", 0.1554, 0.163, 0.5955], ["O", "4a", 0.0062, 0.5586, 0.8209], ["O", "4a", 0.0409, 0.6849, 0.5436], ["O", "4a", 0.0817, 0.3627, 0.5991], ["O", "4a", 0.1637, 0.1015, 0.4309], ["O", "4a", 0.1736, 0.8533, 0.1892], ["O", "4a", 0.1856, 0.4209, 0.205]], "relaxed_in": "r²SCAN", "starting_structure": "a calculated one from the Materials Project"}, "values": {"sites": {"Cd": {"Vzz_1e21_V_per_m2": -10.0, "asymmetry": 0.66}, "P1": {"Vzz_1e21_V_per_m2": -7.21, "asymmetry": 0.52}, "P2": {"Vzz_1e21_V_per_m2": -7.48, "asymmetry": 0.61}, "O1": {"Vzz_1e21_V_per_m2": 14.4, "asymmetry": 0.26, "Vzz_axis": "at 19° to its shortest bond (to P)", "isotope": "17O", "quadrupole_coupling_size_MHz": 8.91, "highest_NQR_line_MHz": 2.64}, "O2": {"Vzz_1e21_V_per_m2": 9.03, "asymmetry": 0.36, "Vzz_axis": "at 14° to its shortest bond (to P)", "isotope": "17O", "quadrupole_coupling_size_MHz": 5.59, "highest_NQR_line_MHz": 1.64}, "O3": {"Vzz_1e21_V_per_m2": 14.4, "asymmetry": 0.18, "Vzz_axis": "at 18° to its shortest bond (to P)", "isotope": "17O", "quadrupole_coupling_size_MHz": 8.9, "highest_NQR_line_MHz": 2.65}, "O4": {"Vzz_1e21_V_per_m2": 9.08, "asymmetry": 0.19, "Vzz_axis": "towards a neighbouring P", "isotope": "17O", "quadrupole_coupling_size_MHz": 5.62, "highest_NQR_line_MHz": 1.67}, "O5": {"Vzz_1e21_V_per_m2": 8.24, "asymmetry": 0.78, "Vzz_axis": "towards a neighbouring P", "isotope": "17O", "quadrupole_coupling_size_MHz": 5.1, "highest_NQR_line_MHz": 1.4}, "O6": {"Vzz_1e21_V_per_m2": 8.34, "asymmetry": 0.68, "Vzz_axis": "towards a neighbouring P", "isotope": "17O", "quadrupole_coupling_size_MHz": 5.16, "highest_NQR_line_MHz": 1.44}}}, "ground_state": {"method": "r²SCAN", "program": "dft", "energy_above_hull_meV_per_atom": 19, "magnetic_order": "none"}, "notes_on_the_results": {"notes": ["By Löwdin's projections, O1's p orbital along the axis of Vzz holds 1.48 electrons, and the two across it 1.82 each on average; O3's p orbital along the axis of Vzz holds 1.48 electrons, and the two across it 1.82 each on average; O4's p orbital along the axis of Vzz holds 1.58 electrons, and the two across it 1.78 each on average. These counts move charge from anions to cations, so they compare only between sites with like neighbours, and to about 0.03 electron. In our tests such counts followed large changes of a gradient, but not always those of about 10%.", "The remaining notes are on the crystal's structure and ground state.", "The crystal lies 19 meV per atom above another structure of this formula, one from the Materials Project in space group Pbca."]}, "run_times": {"this_property": ["r²SCAN single point with electric field gradients (36 atoms, 96 k-points): 37 s on 16 vCPUs (Intel Xeon).", "r²SCAN single point (36 atoms, 96 k-points): 44 s on 16 vCPUs (Intel Xeon).", "Together these used 22 vCPU-minutes."]}}